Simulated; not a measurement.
{"formula": "PdPtCuIn", "space_group": "Pmmm", "property": "plasma frequency and Fermi velocity", "method": {"name": "r²SCAN", "program": "The DFT code and BoltzTraP2 26.3.1", "known_error": "In our tests on 28 metals, its plasma frequencies missed the measured ones by 13% in the median and were mostly too high, most of all in the magnets Fe and FeSn, at 1.7 and 2.6 times the measured."}, "notes": ["BoltzTraP2 interpolated the bands from 3588 irreducible k-points. The sums over the Fermi surface are at 300 K, without spin–orbit coupling. The plasma frequency is Drude's, unscreened. All electrons are taken to have one mean free path λ, which isn't calculated. Correlations that make electrons heavier are left out."], "structure": {"cell": {"a": 3.714, "b": 4.037, "c": 4.087}, "sites": [["Pd", "1a", 0, 0, 0], ["Pt", "1g", 0, 0.5, 0.5], ["Cu", "1d", 0.5, 0, 0.5], ["In", "1f", 0.5, 0.5, 0]], "relaxed_in": "r²SCAN", "starting_structure": "a calculated one from the Alexandria database"}, "values": {"plasma_frequency_eV": 5.11, "rms_fermi_velocity_1e5_m_per_s": 8.47, "resistivity_times_mean_free_path_1e-16_ohm_m2": 17.1, "lowest_plasma_frequency_eV": 4.21, "highest_plasma_frequency_eV": 6.23, "resistivity_times_mean_free_path_along_best_axis_1e-16_ohm_m2": 11.9, "resistivity_times_mean_free_path_along_worst_axis_1e-16_ohm_m2": 24.6}, "ground_state": {"method": "r²SCAN", "program": "dft", "energy_above_hull_meV_per_atom": 17, "magnetic_order": "none"}, "notes_on_the_results": {"notes": ["The plasma frequency is 6.23 eV along a, 4.66 along c and 4.21 along b, with a root mean square of 5.11. On their own k-mesh, these sums have 0.21 states per eV and atom at the Fermi level.", "The resistivity times λ is 11.9 × 10⁻¹⁶ Ω m² along a, 19.7 along c and 24.6 along b, with a harmonic mean of 17.1.", "The remaining notes are on the crystal's structure and ground state.", "The crystal lies 17 meV per atom above another structure of this formula, one from OQMD in space group I-4m2."]}, "run_times": {"this_property": ["r²SCAN single point with band energies, 5 runs (4 atoms, 686 k-points): from 13 s (bands at 320 k-points) to 19 s (bands at 205 k-points) on 4 vCPUs (Intel Xeon), summing to 80 s.", "r²SCAN single point with band energies, 3 runs (4 atoms, 686 k-points): from 8 s (bands at 1,305 k-points) to 13 s (bands at 1,794 k-points) on 16 vCPUs (AMD EPYC), summing to 31 s.", "BoltzTraP2, band interpolation and Boltzmann transport, 3 runs (4 atoms, 4 bands): from 8 s (205 irreducible k-points) to 16 s (1,305 irreducible k-points) on 4 vCPUs, summing to 33 s.", "BoltzTraP2, band interpolation and Boltzmann transport (4 atoms, 4 bands, 3,588 irreducible k-points): 46 s on 32 vCPUs (Intel Xeon).", "Together these used 40 vCPU-minutes."]}}